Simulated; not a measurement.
{"formula": "Pt6Si5", "space_group": "P2_1/m", "property": "electron–phonon coupling and superconductivity", "method": {"name": "Harmonic phonons and their coupling to the electrons by linear response in PBEsol, without spin–orbit coupling, and then the isotropic Eliashberg equations, with an assumed μ* of 0.13, the conventional value (arXiv:cond-mat/9604124), which we take at the phonons' root mean square energy", "program": "dft", "known_error": "In our tests on 33 superconductors, which were without spin–orbit coupling, it missed the measured transition temperatures by a factor of about two on average, and 19 values of λ that are inferred from experiment by a factor of 1.4."}, "notes": ["The mesh of phonons stands for a supercell 12 Å wide. The electrons' smearing of 0.4 eV, with which the phonons were calculated, can hide a weak charge-density wave. For the sums over the Fermi surface, the phonons and their coupling were interpolated onto a much denser mesh.", "Spin–orbit coupling is left out, which may matter with Pt.", "A transition temperature of zero means that none was found down to 0.1 K.", "It's in PBEsol since the DFT code's linear response in r²SCAN, as we've set it up, could have outlasted the time that we give a run."], "caution": "Some of these results are doubtful; see the notes after them.", "values": {"electron_phonon_coupling_lambda": 0.31, "lambda_by_the_element_that_moves": {"Pt": 0.24, "Si": 0.07}, "three_lowest_branches_share_of_lambda_percent": 39, "most_strongly_coupled_share_of_the_zone_that_gives_half_of_lambda_percent": 27, "superconducting_temperature_K": 0.0, "superconducting_temperature_at_other_mu_star_K": {"0.10": 0, "0.16": 0}, "superconducting_temperature_anisotropic_K": 0.0, "sommerfeld_coefficient_with_phonon_enhancement_mJ_per_K2_per_mol_of_formula_units": 4.3, "states_of_both_spins_at_fermi_level_per_eV_per_atom": 0.13, "plasma_energy_eV": 3.0, "root_mean_square_fermi_speed_1e6_m_per_s": 0.65, "coupling_weighted_logarithmic_mean_phonon_energy_meV": 9.5, "coupling_weighted_root_mean_square_phonon_energy_meV": 18, "lambda_times_mean_square_phonon_energy_meV2": 100, "phonon_energy_below_which_half_of_lambda_lies_meV": 8.4, "highest_phonon_energy_meV": 59}, "structure": {"cell": {"a": 6.187, "b": 3.522, "c": 15.468, "beta": 93.44}, "sites": [["Pt", "2e", 0.0078, 0.25, 0.2816], ["Pt", "2e", 0.1978, 0.25, 0.9987], ["Pt", "2e", 0.2805, 0.25, 0.8218], ["Pt", "2e", 0.3409, 0.25, 0.1737], ["Pt", "2e", 0.5285, 0.25, 0.577], ["Pt", "2e", 0.8517, 0.25, 0.4479], ["Si", "2e", 0.2221, 0.25, 0.4265], ["Si", "2e", 0.2314, 0.25, 0.6649], ["Si", "2e", 0.5648, 0.25, 0.9356], ["Si", "2e", 0.6845, 0.25, 0.7206], ["Si", "2e", 0.9458, 0.25, 0.1198]], "relaxed_in": "r²SCAN", "starting_structure": "a calculated one from the Materials Project"}, "ground_state": {"method": "r²SCAN", "program": "dft", "energy_above_hull_meV_per_atom": 0, "magnetic_order": "none"}, "notes_on_the_results": {"notes": ["The values aren't for the structure given, but for the one to which it relaxes again in PBEsol, where its volume is 1.1% smaller.", "With an eighth of the points on the mesh for the Fermi surface, λ comes out within 1%. The full mesh's density of states is within 3% of the converged one. The phonons' own mesh wasn't refined. At q = (0, 0, 0.5), q = (0, 0.5, 0), q = (0, 0.5, 0.5), q = (0.5, 0, 0), q = (0.5, 0, −0.5) and q = (0.5, 0.5, −0.5) in the reciprocal axes of the cell that is given, where a distortion would double the primitive cell, the phonons are merely interpolated, so an instability there could be missed."]}, "run_times": {"this_property": ["PBEsol single point (22 atoms, 30 k-points): 11 s on 4 vCPUs (Intel Xeon).", "PBEsol single point (22 atoms, 280 k-points): 31 s on 16 vCPUs (Intel Xeon).", "PBEsol relaxation (22 atoms, 120 k-points, 6 steps): 27 s on 16 vCPUs (Intel Xeon).", "PBEsol DFPT electron–phonon coupling with its ground state, Boltzmann resistivity and Eliashberg equations (22 atoms, 162 k-points, 6-point q-mesh, 3,072-point fine k- and q-mesh): 5.6 h on 60 vCPUs (Intel Xeon).", "Together these used 336 vCPU-hours."]}}